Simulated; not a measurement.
{"material": "WTeS on HgI₂", "family": "stacked monolayers of unlike semiconductors", "design": {"first": "HgI2", "second": "WTeS"}, "what": "The band offsets of one monolayer on another. The barrier for an electron is the second sheet's conduction edge less the first's, and for a hole the first's valence edge less the second's. Where a sheet's two faces are of different elements, the one named last faces the other sheet. A polar sheet's free structure may be given either way up. No sheet's stability was tested. Structures are Cartesian, in Å.", "method": "Each free sheet is relaxed in r²SCAN+rVV10 within its structure type, after a rough relaxation in PBEsol. Its band edges against the vacuum are HSE06's, with r²SCAN's shift by spin–orbit coupling. A slightly strained common cell, relaxed in r²SCAN+rVV10, adds the dipole that joining makes. It stands for a twisted or incommensurate stack, on which the spacing and binding depend. The sheets' mixing of states and screening of each other are left out, as are excitons, and an alloy is one ordered cell. All is in VASP, without spin polarisation.", "check_against_measurements": {"summary": "No barrier for electrons was scored against a measurement in this family. Five between dichalcogenides of Mo, W or Pt were missed by 0.07 eV on average (Baranowski 2017, Li 2021, Catanzaro 2023, Zhao 2024, Zhang 2025). The one that was found for another sheet, from MoS₂ into BN, is converted from two measurements for holes that disagree (Xing 2020, Huberich 2026), and the calculation is 1.3 eV under their mean. The barrier for holes failed its check, mostly through doubtful measurements that it missed by up to 2.8 eV, as from WSe₂ into SnS₂ (Zribi 2019). It was 0.4 to 0.5 eV too small into BN from three dichalcogenides (Ulstrup 2019, Sushko 2020, Magorrian 2022), and 0.4 too large from MoSe₂ into PbI₂ (Xiao 2020). From WS₂ into GaS it is 0.97 eV, against 0.58 for stoichiometric GaS and 0.92 for a sulphur-poor film (Lu 2021). The least change below is a guess from those misses. No binding energy was checked.", "properties": {"barrier for electrons": {"bar": "unchecked", "least_change_taken_as_resolved": "0.6 eV"}}, "failed": {"barrier for holes": "an error in a change of 1.12 eV, against a bar of 0.35 and 1.07 for predicting no change, mostly through three doubtful measurements among nine"}}, "caution": "Some of these results are doubtful; see the notes after them.", "first": {"name": "HgI2", "formula": "HgI2", "structure_type": "tetrahedra that share corners, as in red HgI₂", "edges_against_the_facing_vacuum_eV": {"r2SCAN": {"valence": -6.409, "conduction": -4.161}, "HSE06": {"valence": -6.797, "conduction": -3.962}, "HSE06_with_spin_orbit_shift": {"valence": -6.471, "conduction": -3.911}}, "edges_in_this_cell's_zone": ["0.04 Å⁻¹ from Γ", "0.04 Å⁻¹ from Γ"], "gap_eV": 2.56, "least_direct_gap_eV": 2.56, "vacuum_rise_from_far_to_facing_side_eV": -0.0, "before_relaxing": {"symbols": ["Hg", "I", "I"], "cell": [[4.357, 0.0, 0.0], [0.0, 4.357, 0.0], [0.0, 0.0, 17.43608]], "positions": [[0.0, 0.0, 8.71804], [2.1785, 0.0, 7.0], [0.0, 2.1785, 10.43608]]}, "relaxed": {"symbols": ["Hg", "I", "I"], "cell": [[4.359202, 0.0, 0.0], [0.0, 4.359202, 0.0], [0.0, 0.0, 17.593845]], "positions": [[0.0, 0.0, 8.796923], [2.179601, 0.0, 7.0], [0.0, 2.179601, 10.593845]]}}, "second": {"name": "WTeS", "formula": "WTeS", "structure_type": "trigonal prisms, like MoS₂", "edges_against_the_facing_vacuum_eV": {"r2SCAN": {"valence": -5.868, "conduction": -4.512}, "HSE06": {"valence": -6.12, "conduction": -4.383}, "HSE06_with_spin_orbit_shift": {"valence": -6.078, "conduction": -4.428}}, "edges_in_this_cell's_zone": ["0.06 Å⁻¹ from Γ", "K"], "gap_eV": 1.649, "least_direct_gap_eV": 1.746, "vacuum_rise_from_far_to_facing_side_eV": 1.481, "before_relaxing": {"symbols": ["S", "W", "Te"], "cell": [[3.1702, 0.0, 0.0], [-1.5851, 2.745474, 0.0], [0.0, 0.0, 17.635568]], "positions": [[0.0, 1.830316, 7.0], [0.0, 0.0, 8.583144], [0.0, 1.830316, 10.635568]]}, "relaxed": {"symbols": ["S", "W", "Te"], "cell": [[3.349885, 0.0, 0.0], [-1.674943, 2.901086, 0.0], [0.0, 0.0, 17.371237]], "positions": [[-0.0, 1.934057, 7.0], [-0.0, 0.0, 8.476005], [-0.0, 1.934057, 10.371237]]}}, "alignment": "type I, with both carriers lowest in WTeS", "barriers_from_first_into_second_eV": {"electron": -0.519, "hole": -0.392}, "stack": {"principal_strains": [[0.0236, -0.0113], [0.0117, -0.022]], "spacing_A": 3.507, "rigid_binding_meV_per_A2": 11.53, "rise_of_second_sheet_by_the_dipole_eV": -0.002, "before_relaxing": {"symbols": ["Hg", "I", "I", "Hg", "I", "I", "Hg", "I", "I", "Hg", "I", "I", "Hg", "I", "I", "Hg", "I", "I", "S", "W", "Te", "S", "W", "Te", "S", "W", "Te", "S", "W", "Te", "S", "W", "Te", "S", "W", "Te", "S", "W", "Te", "S", "W", "Te", "S", "W", "Te", "S", "W", "Te", "S", "W", "Te", "S", "W", "Te"], "cell": [[9.899718, 0.0, 0.0], [3.619824, 11.655414, 0.0], [0.0, 0.0, 24.502082]], "positions": [[9.616332, 9.712845, 8.796923], [7.664727, 8.741561, 7.0], [10.662981, 7.770276, 10.593845], [5.713122, 7.770276, 8.796923], [3.761517, 6.798992, 7.0], [6.759771, 5.827707, 10.593845], [7.80642, 3.885138, 8.796923], [5.854815, 2.913854, 7.0], [8.853069, 1.942569, 10.593845], [1.809912, 5.827707, 8.796923], [9.758025, 4.856423, 7.0], [2.856561, 3.885138, 10.593845], [3.90321, 1.942569, 8.796923], [1.951605, 0.971285, 7.0], [4.949859, -0.0, 10.593845], [0.0, 0.0, 8.796923], [11.567937, 10.68413, 7.0], [4.666473, 9.712845, 10.593845], [7.12309, 7.940276, 14.130845], [5.499798, 8.911561, 15.60685], [7.12309, 7.940276, 17.502082], [10.422996, 7.940276, 14.130845], [8.799704, 8.911561, 15.60685], [10.422996, 7.940276, 17.502082], [3.823184, 7.940276, 14.130845], [12.099609, 8.911561, 15.60685], [3.823184, 7.940276, 17.502082], [5.393158, 5.026422, 14.130845], [3.769865, 5.997707, 15.60685], [5.393158, 5.026422, 17.502082], [8.693064, 5.026422, 14.130845], [7.069771, 5.997707, 15.60685], [8.693064, 5.026422, 17.502082], [2.093252, 5.026422, 14.130845], [10.369677, 5.997707, 15.60685], [2.093252, 5.026422, 17.502082], [3.663225, 2.112569, 14.130845], [2.039933, 3.083854, 15.60685], [3.663225, 2.112569, 17.502082], [6.963131, 2.112569, 14.130845], [5.339838, 3.083854, 15.60685], [6.963131, 2.112569, 17.502082], [10.263037, 2.112569, 14.130845], [8.639744, 3.083854, 15.60685], [10.263037, 2.112569, 17.502082], [5.553117, 10.854129, 14.130845], [0.31, 0.17, 15.60685], [5.553117, 10.854129, 17.502082], [8.853023, 10.854129, 14.130845], [3.609906, 0.17, 15.60685], [8.853023, 10.854129, 17.502082], [12.152929, 10.854129, 14.130845], [6.909812, 0.17, 15.60685], [12.152929, 10.854129, 17.502082]]}, "relaxed": {"symbols": ["Hg", "I", "I", "Hg", "I", "I", "Hg", "I", "I", "Hg", "I", "I", "Hg", "I", "I", "Hg", "I", "I", "S", "W", "Te", "S", "W", "Te", "S", "W", "Te", "S", "W", "Te", "S", "W", "Te", "S", "W", "Te", "S", "W", "Te", "S", "W", "Te", "S", "W", "Te", "S", "W", "Te", "S", "W", "Te", "S", "W", "Te"], "cell": [[9.899718, 0.0, 0.0], [3.619824, 11.655414, 0.0], [0.0, 0.0, 24.476956]], "positions": [[9.61663, 9.712275, 8.806881], [7.663886, 8.741727, 7.001278], [10.665483, 7.767394, 10.572185], [5.71141, 7.770134, 8.809572], [3.762213, 6.798915, 7.0], [6.761876, 5.829571, 10.584948], [7.805991, 3.884109, 8.808817], [5.855199, 2.914814, 7.000064], [8.850328, 1.941746, 10.583683], [1.810458, 5.827336, 8.806858], [9.757509, 4.855205, 7.000515], [2.858082, 3.882348, 10.587299], [3.90243, 1.943661, 8.809574], [1.95002, 0.971165, 7.000217], [4.946782, 0.0063, 10.57979], [0.000616, 0.000613, 8.807939], [11.568145, 10.684364, 7.000953], [4.664423, 9.710746, 10.584564], [7.127331, 7.937643, 14.083496], [5.492312, 8.91712, 15.568163], [7.124338, 7.937458, 17.47404], [10.425238, 7.937785, 14.107697], [8.789403, 8.916222, 15.576132], [10.426473, 7.938448, 17.476956], [3.826733, 7.934751, 14.085321], [12.094301, 8.91857, 15.571108], [3.826661, 7.938749, 17.473922], [5.394947, 5.02164, 14.08981], [3.763171, 6.003278, 15.571334], [5.396669, 5.02476, 17.474363], [8.697692, 5.02202, 14.082992], [7.062962, 6.002851, 15.567903], [8.695039, 5.023795, 17.473448], [2.096001, 5.026674, 14.090621], [10.361292, 6.001634, 15.573486], [2.096428, 5.024315, 17.474973], [3.668383, 2.107847, 14.085088], [2.03411, 3.09007, 15.569898], [3.666097, 2.110981, 17.47418], [6.965591, 2.109445, 14.086212], [5.331808, 3.089185, 15.570531], [6.966474, 2.111008, 17.473654], [10.271235, 2.108955, 14.092244], [8.632344, 3.088782, 15.568444], [10.265891, 2.110895, 17.473665], [5.560283, 10.854174, 14.091012], [0.303402, 0.174983, 15.570056], [5.555899, 10.852021, 17.474197], [8.859291, 10.846589, 14.09845], [3.604247, 0.175992, 15.572164], [8.85654, 10.853077, 17.476259], [12.156971, 10.850471, 14.081522], [6.905128, 0.175803, 15.570094], [12.156236, 10.852639, 17.473882]]}}, "notes_on_the_results": {"warnings": ["One barrier is too near zero for this method to settle the type of alignment."]}, "run_times": ["r²SCAN+rVV10 relaxation of a free sheet in VASP, on 7×7 k-points (3 atoms): 397 s on 16 vCPUs (AMD EPYC).", "r²SCAN and HSE06 bands of a free sheet in VASP, on 12×12 k-points (3 atoms): 164 s on 16 vCPUs (AMD EPYC).", "r²SCAN bands of a free sheet with spin–orbit coupling in VASP, on 36×36 k-points, 2 runs (3 atoms): 406 to 1,358 s each on 16 vCPUs (Intel Xeon).", "r²SCAN+rVV10 relaxation of a free sheet in VASP, on 10×10 k-points (3 atoms): 247 s on 16 vCPUs (Intel Xeon).", "r²SCAN and HSE06 bands of a free sheet in VASP, on 18×18 k-points (3 atoms): 421 s on 16 vCPUs (AMD EPYC).", "r²SCAN+rVV10 search for the stack's spacing in VASP, on 3×2 k-points (54 atoms): 677 s on 60 vCPUs (Intel Xeon).", "r²SCAN+rVV10 relaxation of the stack in VASP, on 3×2 k-points (54 atoms): 815 s on 60 vCPUs (Intel Xeon).", "r²SCAN+rVV10 energy and dipole of the stack in VASP, on 3×2 k-points (54 atoms): 361 s on 60 vCPUs (Intel Xeon).", "r²SCAN+rVV10 energy and dipole of the stack's lower sheet in VASP, on 3×2 k-points (18 atoms): 168 s on 60 vCPUs (Intel Xeon).", "r²SCAN+rVV10 energy and dipole of the stack's upper sheet in VASP, on 3×2 k-points (36 atoms): 503 s on 60 vCPUs (AMD EPYC)."]}